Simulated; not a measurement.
{"formula": "CdTe", "space_group": "F-43m", "property": "the gap, split-off energies, and Rashba and valley splittings of an insulator", "method": {"name": "a study of the band edges with spin–orbit coupling, starting from the crystal as relaxed in r²SCAN+rVV10", "program": "dft", "settings": {"functional": "r2SCAN"}, "run_in": "r²SCAN with spin–orbit coupling", "as_run": ["The DFT code calculated the crystal again in r²SCAN with spin–orbit coupling, self-consistently and with no atom moved."], "in_general": "The DFT code finds the band edges self-consistently with spin–orbit coupling, on the ground state's structure. A Rashba or other linear coefficient is half the slope at which the spins' branches part, from where time reversal joins them. In r²SCAN, split-off energies lie typically 5% under the measurements in Carrier and Wei (arXiv:cond-mat/0403409). One giant Rashba splitting matches Sakano's photoemission (arXiv:1205.3005). The gaps are too narrow. The DFT code gives the levels and spins. Our own scripts take their differences and slopes, and take the crystal field out of a split-off energy by Hopfield's model."}, "notes": ["The DFT code calculated the crystal again in r²SCAN with spin–orbit coupling, self-consistently and with no atom moved."], "structure": {"cell": {"a": 6.52}, "sites": [["Cd", "4a", 0, 0, 0], ["Te", "4c", 0.25, 0.25, 0.25]], "relaxed_in": "r²SCAN+rVV10", "starting_structure": "a measured one from the Crystallography Open Database"}, "values": {"band_gap_with_spin–orbit_coupling_in_r²SCAN_in_eV": 0.96, "split-off_energy_of_the_valence_edge_in_r²SCAN_in_eV": 0.834, "spin_splitting_at_the_valence_edge_in_r²SCAN_in_meV": 0, "linear_coefficient_of_the_valence_edge's_spin_splitting_in_r²SCAN_in_eV_Å": null, "share_of_Rashba's_pattern_in_the_valence_edge's_spins_in_r²SCAN_in_%": null, "share_of_the_valence_edge's_spins_on_one_axis_in_r²SCAN_in_%": null, "overall_share_of_the_valence_edge's_spins_on_one_axis_in_r²SCAN_in_%": null, "split-off_energy_of_the_conduction_edge_in_r²SCAN_in_eV": null, "spin_splitting_at_the_conduction_edge_in_r²SCAN_in_meV": 0, "linear_coefficient_of_the_conduction_edge's_spin_splitting_in_r²SCAN_in_eV_Å": 0.0, "share_of_Rashba's_pattern_in_the_conduction_edge's_spins_in_r²SCAN_in_%": 0, "share_of_the_conduction_edge's_spins_on_one_axis_in_r²SCAN_in_%": null, "overall_share_of_the_conduction_edge's_spins_on_one_axis_in_r²SCAN_in_%": null, "valley_splitting_of_the_valence_edge_in_r²SCAN_in_meV": 0}, "notes_on_the_results": {"notes": ["Band gap with the coupling: 0.96 eV, direct, at Γ, against 1.22 eV without it.", "Without the coupling, the valence edge at Γ is a threefold level. With it, the edge there is fourfold, counting spins, and a twofold level lies 834 meV lower, which is the split-off energy.", "Without the coupling, the conduction edge isn't a threefold level that lies clear of the other bands, so it gets no split-off energy.", "Spins at the valence edge: the band's two branches lie within 1 meV of each other. At Γ the level is fourfold, or nearly, so no one linear coefficient describes it.", "Spins at the conduction edge: the band's two branches lie within 1 meV of each other. Near Γ they have no splitting that is linear in k, or one with a coefficient under 0.05 eV Å."]}, "run_times": {"this_calculation": ["r²SCAN single point, 2 runs (2 atoms): 2 s (5×5×5 k-mesh) and 6 s (8×8×8 k-mesh) on 4 vCPUs (Intel Xeon).", "r²SCAN single point with band energies, 2 runs (2 atoms, 5×5×5 k-mesh): 2 s (bands at 2 k-points) and 3 s (bands at 47 k-points) on 4 vCPUs (Intel Xeon).", "r²SCAN+SOC single point with band energies (2 atoms, 5×5×5 k-mesh, with a search for the band edges over many further k-points): 14 s on 4 vCPUs (Intel Xeon).", "Together these used 1.8 vCPU-minutes."]}}